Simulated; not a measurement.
{"formula": "ScSbSe3", "space_group": "R3m", "property": "point defect", "of": {"defect": "Te on Sb's site"}, "method": {"name": "r²SCAN+rVV10 supercell at one k-point, searched from several starting structures in PBEsol, corrected for its size, and set against HSE06's band edges", "program": "VASP 6.6.1, with our DFT code for the band edges and the permittivity, and pydefect 0.10.1 for the correction"}, "notes": ["Charges from +1 to −3 were calculated, in a supercell of 50 atoms whose images lie 10.4 Å apart. There, at one mean-value k-point, away from Γ, VASP relaxed 20 defect structures with PBEsol, and then, with r²SCAN+rVV10, the best at each charge that the defect held. A relaxation stops, often at its first step in the second functional, once it is predicted to gain under 4 meV more in the first or 8 meV in the second, and that gain is counted. One that runs out of steps may have up to 50 meV left. The size correction (after Kumagai and Oba) uses a static permittivity of 12 to 53 by axis.", "Only the nearest neighbours are listed, so longer bonds may be left out.", "The remaining notes are on the crystal's structure and ground state.", "Without spin–orbit coupling, a narrow gap in r²SCAN+rVV10 of a compound of Sb, Te, Hg or Tl can be too wide as well as too narrow.", "With spin–orbit coupling a gap in r²SCAN+rVV10 is usually too narrow, so it needn't be nearer the real one than the gap without."], "caution": "Some of these results are doubtful; see the notes after them.", "structure": {"cell": {"a": 3.935, "c": 28.501}, "sites": [["Sc", "3a", 0, 0, 0], ["Sb", "3a", 0, 0, 0.2031], ["Se", "3a", 0, 0, 0.38], ["Se", "3a", 0, 0, 0.6077], ["Se", "3a", 0, 0, 0.8157]], "relaxed_in": "r²SCAN+rVV10", "starting_structure": "a calculated one, made by putting other elements into a structure from the Materials Project or the Crystallography Open Database and relaxing it with the learned potential PET-OMat"}, "values": {"host_band_gap_eV": 1.24, "stable_charges": [1, -3], "further_charges_may_be_stable": true, "transition_levels": [{"charges": "+1/-3", "above_valence_band_eV": 0.33, "below_conduction_band_eV": 0.91}], "formation_energy_with_fermi_level_at_valence_band_top_eV": {"+1": 0.4, "-1": 1.16, "-2": 1.56, "-3": 1.7}, "formation_energy_with_fermi_level_in_mid_gap_eV": -0.15, "growth_for_these_energies": {"favours_the_defect": "most", "chemical_potentials_from_elements_at_0_K_eV": {"Te": -0.02, "Sb": -0.71}, "in_equilibrium_with": ["the phases into which the crystal would decompose, in its place", "solid Sb₂Se₃ from the Materials Project", "solid SbSe₂ (structure by analogy)", "solid Te₂Se from our own calculations"]}}, "ground_state": {"method": "r²SCAN+rVV10", "program": "our DFT code", "energy_above_hull_meV_per_atom": 41, "magnetic_order": "none"}, "notes_on_the_results": {"notes": ["Aligned by the mean electrostatic potential, HSE06's valence-band top lies 0.09 eV below r²SCAN+rVV10's, and its conduction-band bottom 0.05 eV above r²SCAN+rVV10's, whose gap is 1.10 eV with the supercell's settings. These values leave out spin–orbit coupling, which narrows the ground state's gap by 0.26 eV. Unless it is said below, a deep level stays put while those edges move, so its depth changes by that edge's shift.", "The level (+1/−3) takes more than one electron at once (negative U), and there the charge 0 lies 0.01 eV higher with its hole self-trapped (and its self-interaction taken out), −1 lies 0.11 eV higher and −2 lies 0.18 eV higher.", "At a charge of +1, it has 6 Se at 2.68 to 3.04 Å, where Sb had 6 Se at 2.75 to 3.05 Å. At a charge of −3, it has 2 Se at 2.67 to 2.83 Å and 1 Sb at 2.81 Å, where Sb had 6 Se at 2.75 to 3.05 Å (of which 4 Se are now 3.29 to 4.39 Å away), and lies 1.5 Å off the site, and one Se atom has moved 1.1 Å away from the defect's site.", "At a charge of −1 it or the atoms near it can rearrange, but the best such structure that was found misses being stable by 0.11 eV where it comes nearest: it has 3 Se at 2.61 to 3.24 Å and 1 Sb at 3.19 Å, where Sb had 6 Se at 2.75 to 3.05 Å (of which 3 Se are now 3.42 to 3.55 Å away), and lies 0.7 Å off the site.", "These energies put the crystal 41 meV per atom above its competing phases of other formulas, so it is taken as level with them, which narrows the chemical potentials' range or fixes them.", "Not every starting structure settled in the search for a distortion that traps a hole at a charge of −1, so a lower state at a charge of 0 may have been missed.", "These further numbers aren't settled. The distortion that traps the hole costs 0.36 eV, so that its light would peak at 0.45 eV.", "With the Fermi level at the valence-band top, the formation energy is 0.73 eV at a charge of 0. By these runs that charge is never stable.", "With the Fermi level less than 0.67 eV below the conduction-band bottom its energy is below zero, so it would form until it had pushed the Fermi level back.", "The remaining notes are on the crystal's structure and ground state.", "Another structure of this formula, one from Alexandria in space group P2_1/m, lies 14 meV per atom below the crystal."], "on_the_method": {"known_error": "Twenty donors' levels were 0.15 eV from measured ones on average, but the seven deeper than 0.1 eV were 0.4 off and the worst 1.4; formation energies were 0.5 eV off for Schottky and Frenkel pairs, nearly all in halides, and a like calculation of neutral oxygen vacancies was 0.8 eV off."}}, "run_times": {"this_property": ["Our DFT code, r²SCAN single point, 2 runs (5 atoms): 6 s (100 k-points) and 7 s (392 k-points) on 4 vCPUs (AMD EPYC).", "Our DFT code, r²SCAN single point with band energies, 4 runs (5 atoms, 100 k-points): from 7 s (bands at 60 k-points) to 9 s (bands at 19 k-points) on 4 vCPUs (AMD EPYC), summing to 31 s.", "Our DFT code, HSE06 single point with band energies (5 atoms, 121 k-points, bands at 3 k-points): 56 s on 16 vCPUs (AMD EPYC).", "Our DFT code, r²SCAN single point with band energies (5 atoms, 169 k-points, bands at 4 k-points): 7 s on 4 vCPUs (AMD EPYC).", "Our DFT code, r²SCAN DFPT Γ-point phonons, permittivity and Born charges with their ground state (5 atoms, 242 k-points, further k-points of its own for the field's response): 38 s on 16 vCPUs (AMD EPYC).", "pydefect, finite-size charge corrections, 29 runs: 2 to 4 s each on 4 vCPUs, summing to 71 s.", "Its runs, timed or not, include those on the perfect crystal, and any on an element, but not those behind its hull of competing phases."]}}